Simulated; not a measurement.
{"formula": "Si(CN2)2", "space_group": "Pn-3m", "property": "shifts of the vibrations at Γ with pressure", "method": {"name": "harmonic modes at Γ, from force constants by perturbation theory in r²SCAN, in cells with 2% less and more volume, with the shape and atoms relaxed", "program": "The DFT code, with our own scripts for the modes and their slopes", "known_error": "In our tests on 14 insulators without moments, half of 62 measured slopes, all under 10 cm⁻¹ per GPa, were met within 0.4, and nine in ten within 1.1."}, "notes": ["A Grüneisen parameter is −d ln ν/d ln V, and a slope is that times the frequency over the bulk modulus, both at zero pressure and 0 K.", "A line whose frequency is imaginary or zero is given no shift.", "Polar modes are taken at their transverse frequencies.", "A negative frequency is an imaginary one.", "The remaining notes are on the crystal's structure and ground state.", "The gap in r²SCAN is typically 20 to 30% too narrow, by our tests."], "caution": "Some of these results are doubtful; see the notes after them.", "values": {"highest_mode_slope_cm-1_per_GPa": null, "highest_mode_gruneisen_parameter": null, "least_gruneisen_parameter_of_modes_from_50_cm-1": null, "modes": [{"frequency_cm-1": -63, "symmetry": "T1g", "allowed_in": "neither Raman nor infrared", "gruneisen_parameter": null, "slope_cm-1_per_GPa": null, "kinetic_energy_and_motion": "N 100%; turns CN₂ groups"}, {"frequency_cm-1": -36, "symmetry": "T2u", "allowed_in": "neither Raman nor infrared", "gruneisen_parameter": null, "slope_cm-1_per_GPa": null, "kinetic_energy_and_motion": "N 75%, C 25%; shifts CN₂ groups"}, {"frequency_cm-1": 229, "symmetry": "Eu", "allowed_in": "neither Raman nor infrared", "gruneisen_parameter": null, "slope_cm-1_per_GPa": null, "kinetic_energy_and_motion": "N 71%, C 29%; shifts CN₂ groups"}, {"frequency_cm-1": 231, "symmetry": "T2g", "allowed_in": "Raman", "gruneisen_parameter": null, "slope_cm-1_per_GPa": null, "kinetic_energy_and_motion": "N 95%; turns CN₂ groups"}, {"frequency_cm-1": 250, "symmetry": "Eg", "allowed_in": "Raman", "gruneisen_parameter": null, "slope_cm-1_per_GPa": null, "kinetic_energy_and_motion": "N 100%; turns CN₂ groups"}, {"frequency_cm-1": 313, "symmetry": "T1u", "allowed_in": "infrared", "gruneisen_parameter": null, "slope_cm-1_per_GPa": null, "kinetic_energy_and_motion": "N 52%, Si 28%, C 19%; shifts CN₂ groups"}, {"frequency_cm-1": 546, "symmetry": "T1u", "allowed_in": "infrared", "gruneisen_parameter": null, "slope_cm-1_per_GPa": null, "kinetic_energy_and_motion": "C 73%, N 27%; bends CN₂ groups"}, {"frequency_cm-1": 546, "symmetry": "T2u", "allowed_in": "neither Raman nor infrared", "gruneisen_parameter": null, "slope_cm-1_per_GPa": null, "kinetic_energy_and_motion": "C 75%, N 25%; bends CN₂ groups"}, {"frequency_cm-1": 556, "symmetry": "Eu", "allowed_in": "neither Raman nor infrared", "gruneisen_parameter": null, "slope_cm-1_per_GPa": null, "kinetic_energy_and_motion": "C 71%, N 29%; bends CN₂ groups"}, {"frequency_cm-1": 602, "symmetry": "T2g", "allowed_in": "Raman", "gruneisen_parameter": null, "slope_cm-1_per_GPa": null, "kinetic_energy_and_motion": "Si 91%"}, {"frequency_cm-1": 703, "symmetry": "A2u", "allowed_in": "neither Raman nor infrared", "gruneisen_parameter": null, "slope_cm-1_per_GPa": null, "kinetic_energy_and_motion": "N 65%, C 35%; shifts CN₂ groups"}, {"frequency_cm-1": 784, "symmetry": "T1u", "allowed_in": "infrared", "gruneisen_parameter": null, "slope_cm-1_per_GPa": null, "kinetic_energy_and_motion": "Si 46%, N 40%; stretches Si–N"}, {"frequency_cm-1": 1645, "symmetry": "A1g", "allowed_in": "Raman", "gruneisen_parameter": null, "slope_cm-1_per_GPa": null, "kinetic_energy_and_motion": "N 100%; stretches C–N symmetrically"}, {"frequency_cm-1": 1648, "symmetry": "T2g", "allowed_in": "Raman", "gruneisen_parameter": null, "slope_cm-1_per_GPa": null, "kinetic_energy_and_motion": "N 96%; stretches C–N symmetrically"}, {"frequency_cm-1": 2275, "symmetry": "T1u", "allowed_in": "infrared", "gruneisen_parameter": null, "slope_cm-1_per_GPa": null, "kinetic_energy_and_motion": "C 70%, N 30%; stretches C–N antisymmetrically"}, {"frequency_cm-1": 2459, "symmetry": "A2u", "allowed_in": "neither Raman nor infrared", "gruneisen_parameter": null, "slope_cm-1_per_GPa": null, "kinetic_energy_and_motion": "C 65%, N 35%; stretches C–N antisymmetrically"}], "bulk_modulus_GPa": 112}, "structure": {"origin_choice": 2, "cell": {"a": 6.641}, "sites": [["Si", "2a", 0.25, 0.25, 0.25], ["C", "4b", 0, 0, 0], ["N", "8e", 0.1043, 0.1043, 0.1043]], "relaxed_in": "r²SCAN", "starting_structure": "a calculated one from the Materials Project"}, "ground_state": {"method": "r²SCAN", "program": "dft", "energy_above_hull_meV_per_atom": 222, "magnetic_order": "none"}, "notes_on_the_results": {"notes": ["An imaginary frequency means that in r²SCAN the crystal would distort along that vibration. Moving the atoms along the vibration at 63i cm⁻¹ would lower the space group to P4_2/n, R-3 or C2/m, or further, depending on how its components are combined.", "No shift counts as a value, since the structure is unstable as calculated.", "Its harmonic spectrum, by frozen waves, has a mode of 65i cm⁻¹ at Γ, so the crystal may distort at 0 K, and all of this is for the undistorted structure."]}, "run_times": {"this_property": ["r²SCAN relaxation in a fixed cell, 3 runs (14 atoms, 128 k-points): from 8 s (1 step) to 18 s (3 steps) on 4 vCPUs, summing to 43 s.", "r²SCAN DFPT Γ-point phonons with their ground state, 3 runs (14 atoms, 32 k-points): 8 to 14 s each on 16 vCPUs, summing to 32 s.", "Together these used 11 vCPU-minutes."]}}